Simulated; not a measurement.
{"formula": "Ba2CuOsO6", "space_group": "I4/mmm", "property": "orbital make-up of the electronic states", "method": {"name": "r²SCAN+U (U = 3 eV on Cu), with Löwdin's projections of the states", "program": "our DFT code", "known_error": "In our tests on eleven compounds of Cr to Ni, VASP's U, which acts on other orbitals than our DFT code's, gave the d states 1 to 9 points more of the valence edge, in one made the lowest empty state another band's, and moved the d states' centre up by up to 0.4 eV and the anion's p down by up to 0.6 in the five where those were compared, while another choice of orbitals often changes a share by 10 to 60% of itself."}, "notes": ["Our DFT code projects the states on free atoms' orbitals, made orthogonal by Löwdin's method, and our own script averages over energy, so counts and shares are approximate.", "A shell's centre is the mean energy of the middle 80% of its filled states, over all its element's atoms, and its marks are the means around their 10% and 90% points. Its count includes its share of the bonds, so a formally empty shell has one too.", "What a shell has below the lowest energy that is counted, as in the 2s bands of N, O and F, is left out, so its count can be short.", "Energies are from the Fermi level, and states are counted down to −12 eV, or −17 for Ba 5p. A shell may have gaps between its marks, so its centre is a mean and needn't be a level. Weight in a distant band can pull a mark far out, and the centre too.", "The U lowers the filled states of the shell that it acts on and raises the empty ones, so these figures depend on its size.", "Densities of states are of both spins, and are converged to about 5%, except beside narrow peaks and in dips. Those at the Fermi level are averaged over about 0.1 eV, so beside a steep edge they take in its tail.", "The rest of the states lies in shells that aren't named, such as most elements' outer s, or in no orbital, as between the atoms. Most metals' empty p shells aren't projected on, so their neighbours' counts and shares take in part of that weight.", "The empty d shell of Ba is projected on for the shares, and not for the counts.", "The d shell of Ba is wide enough to take in part of the neighbours' states, so its weight at the Fermi level can be too high.", "These states are calculated without spin–orbit coupling, which would split Ba 5p and Os 5d.", "The remaining notes are on the crystal's structure and ground state.", "The magnetic orders were compared without spin–orbit coupling, which is strong on Os, and can change which is lowest.", "r²SCAN+U can choose the wrong magnetic order, or give one to a crystal that really has none."], "caution": "The crystal's structure or ground state is in some doubt; see the notes after the results.", "values": {"filled_shells": {"Ba 5p": {"electrons_per_atom": 5.9, "centre_eV": -11.78, "lower_mark_eV": -12.1, "upper_mark_eV": -10.3}, "Cu 3d": {"electrons_per_atom": 9.2, "centre_eV": -4.67, "lower_mark_eV": -6.5, "upper_mark_eV": -2.5}, "Os 5d": {"electrons_per_atom": 5.1, "centre_eV": -5.41, "lower_mark_eV": -7.3, "upper_mark_eV": -0.3}, "O 2p": {"electrons_per_atom": 5.1, "centre_eV": -3.64, "lower_mark_eV": -6.8, "upper_mark_eV": -1.8}}, "states_at_the_fermi_level_per_eV_per_atom": 0.58, "mean_states_per_eV_per_atom_in_ranges_from_the_fermi_level": {"−1.5 to 0 eV": 0.15, "−0.3 to 0 eV": 0.44, "0 to 0.3 eV": 0.42, "0 to 1.5 eV": 0.33}, "shares_at_the_fermi_level_percent": {"O 2p": 48, "Os 5d": 42, "Cu 3d": 5, "Ba 5d": 3, "the rest": 3}, "states_at_the_fermi_level_per_eV_per_atom_of_its_element": {"Ba 5d": 0.095, "Cu 3d": 0.26, "Os 5d": 2.4, "O 2p": 0.46}}, "structure": {"cell": {"a": 5.57, "c": 8.584}, "sites": [["Ba", "4d", 0, 0.5, 0.25], ["Cu", "2a", 0, 0, 0], ["Os", "2b", 0, 0, 0.5], ["O", "4e", 0, 0, 0.2782], ["O", "8h", 0.2543, 0.2543, 0]], "relaxed_in": "r²SCAN+U (U = 3 eV on Cu)", "starting_structure": "a calculated one from the Materials Project"}, "ground_state": {"method": "r²SCAN+U", "program": "our DFT code", "energy_above_hull_meV_per_atom": 10, "magnetic_order": "ferromagnetic", "kind_of_order_is_decided_in_this_method": false}, "notes_on_the_results": {"notes": ["Within 1.5 eV of the Fermi level the density of states, per eV and atom and averaged over about 0.1 eV, is highest (0.61) at +0.05 eV. It stays above half of that from −0.38 to +0.18 eV. Unaveraged, it is under 0.002, as in a gap or a very light band, from about −1.23 to −0.73 eV.", "The remaining notes are on the crystal's structure and ground state.", "The crystal's relaxation began in space group I4/m with 10 atoms in the primitive cell, and ended within 0.03 Å of the higher symmetry of space group I4/mmm.", "The magnetic order is undecided, since the lowest states are too close to rank with confidence.", "The electrons with a U may settle in several states, and this is the lowest that a search found in this cell.", "The crystal comes out as a metal with its U, which suits insulators: a U favours moments, and an order of charges or orbitals that would open a gap can be missed."]}, "run_times": {"this_property": ["Our DFT code, r²SCAN+U single point with density of states, 2 runs (10 atoms, 8×8×8 k-mesh, 15×15×15 k-mesh for the density of states, spin-polarised): 38 s each on 16 vCPUs (AMD EPYC).", "Of these, the runs added for the analysis of the shells (methods run: r²SCAN+U) used 10 vCPU-minutes.", "Of these, the runs added for the analysis of the Fermi level (methods run: r²SCAN+U) used 10 vCPU-minutes.", "A calculation may also rest on runs that weren't added for it."]}}